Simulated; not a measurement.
{"formula": "Y3CrAl3Si2", "space_group": "P-62m", "property": "Bader charges", "method": {"name": "r²SCAN, with Bader's analysis of the density", "program": "our DFT code", "known_error": "In our tests on over 100 crystals, our DFT code's and VASP's mean charges of an element differed by 0.01 e in the median, and by about 0.3 e at most, in perchlorates, where our DFT code's match a calculation with all the electrons."}, "notes": ["A Bader charge is not an oxidation state: in a salt it's usually smaller, and in an alloy it also counts how the atoms share the space.", "Our own script averages the atoms' charges, and gives any maximum of the density on a bond between two like atoms of a non-metal or metalloid to those atoms.", "Electrons between the atoms, as in an electride, count as an atom's unless the density has a maximum there.", "The remaining notes are on the crystal's structure and ground state.", "r²SCAN puts the magnetic metals Cr, Fe and Co too low in energy beside many of their compounds, so one that has been made can seem unstable, most of all where that element is among its competing phases.", "r²SCAN can give a metal moments that are too large, or that the real one lacks, and can choose the wrong order."], "caution": "The crystal's structure or ground state is in some doubt; see the notes after the results.", "values": {"mean_charges_e": {"Y": 1.53, "Cr": -0.87, "Al": 0.33, "Si": -2.36}, "mean_basin_volumes_Å3": {"Y": 15.8, "Cr": 20.6, "Al": 16.2, "Si": 29.9}}, "structure": {"cell": {"a": 6.905, "c": 4.273}, "sites": [["Y", "3f", 0.4174, 0, 0], ["Cr", "1a", 0, 0, 0], ["Al", "3g", 0.759, 0, 0.5], ["Si", "2d", "1/3", "2/3", 0.5]], "relaxed_in": "r²SCAN", "starting_structure": "a calculated one from the Alexandria database"}, "ground_state": {"method": "r²SCAN", "program": "our DFT code", "energy_above_hull_meV_per_atom": 14, "magnetic_order": "antiferromagnetic", "kind_of_order_is_decided_in_this_method": false}, "notes_on_the_results": {"notes": ["The remaining notes are on the crystal's structure and ground state.", "The magnetic order is undecided, since the lowest states are too close to rank with confidence."]}, "run_times": {"this_property": ["Our DFT code, r²SCAN single point with Bader charges (18 atoms, 384 k-points, spin-polarised): 67 s on 16 vCPUs (AMD EPYC)."]}}